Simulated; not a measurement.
{"material": "amorphous Ge₂₃As₁₈Se₄₁Te₁₈", "nominal_atomic_percent": {"As": 18.0, "Ge": 23.0, "Se": 41.0, "Te": 18.0}, "how_its_cells_were_made": "A learned potential (a NEP) cooled 6 melts of about 100 atoms (starting temperature 1200 K) at 0.7 K/ps, under 0.3 GPa, and another, PET-MAD, annealed them. VASP, in r²SCAN+rVV10 without spin, then relaxed each glass's atoms and volume at 0 K. The melts were cooled under a load, which was chosen to bring six trial glasses near their measured densities. So fast a quench leaves more disorder than a real glass has, and the composition may really crystallise or unmix.", "cell": "Number 6 of 6. One cell's values scatter about the glass's.", "atoms_in_the_cell": {"As": 18, "Ge": 23, "Se": 41, "Te": 18}, "structure": {"method": "A learned potential's quench, last relaxed in r²SCAN+rVV10 by our DFT code.", "cubic_cell_side_angstrom": 14.549, "positions_angstrom": {"As": [[3.71, 6.56, 0.27], [7.56, 13.33, 2.3], [0.0, 1.07, 6.28], [13.85, 5.54, 10.66], [12.59, 6.99, 5.42], [9.87, 2.81, 9.64], [6.43, 6.66, 12.15], [14.12, 9.19, 1.33], [3.87, 7.16, 3.85], [4.09, 7.1, 11.3], [8.58, 1.98, 12.97], [11.54, 13.6, 8.74], [2.92, 5.12, 12.32], [14.02, 13.72, 9.14], [10.92, 1.42, 13.7], [14.27, 13.17, 6.71], [9.13, 4.03, 11.69], [9.91, 8.77, 4.13]], "Ge": [[11.32, 14.45, 2.39], [7.62, 0.01, 9.42], [3.06, 12.95, 13.06], [12.97, 10.71, 3.04], [2.83, 3.41, 2.15], [5.89, 13.83, 4.05], [3.12, 4.5, 8.6], [8.6, 0.44, 6.02], [5.3, 11.52, 10.46], [8.68, 9.66, 11.96], [11.06, 3.34, 0.74], [11.55, 11.22, 9.44], [3.54, 9.25, 2.62], [10.74, 9.8, 0.12], [13.19, 4.5, 14.35], [0.76, 9.08, 5.12], [3.12, 2.75, 5.88], [10.13, 4.06, 6.25], [5.11, 0.8, 1.0], [6.07, 10.28, 4.63], [12.53, 8.36, 9.02], [4.51, 1.04, 11.7], [9.81, 5.77, 2.88]], "Se": [[0.12, 7.01, 4.13], [8.41, 13.19, 7.63], [5.61, 10.4, 2.33], [10.57, 1.69, 6.4], [10.52, 13.83, 0.28], [8.51, 8.85, 14.18], [1.96, 10.64, 3.78], [13.18, 10.13, 5.39], [7.42, 11.68, 11.46], [10.5, 9.38, 8.26], [13.42, 6.63, 7.67], [5.13, 10.12, 8.54], [4.02, 6.67, 8.97], [12.23, 7.91, 0.74], [7.4, 1.09, 1.59], [4.72, 3.06, 7.61], [11.87, 13.03, 6.41], [3.46, 10.95, 11.84], [4.35, 3.55, 3.99], [13.8, 10.37, 9.28], [4.12, 2.78, 0.2], [2.29, 3.55, 10.6], [10.02, 4.92, 8.47], [5.23, 13.92, 9.72], [10.58, 10.64, 2.57], [14.32, 1.53, 8.64], [12.16, 7.23, 11.07], [5.18, 12.27, 5.66], [1.9, 5.52, 1.48], [5.19, 8.23, 5.52], [1.66, 8.65, 7.3], [6.54, 1.29, 5.26], [7.65, 2.25, 8.7], [8.94, 4.43, 0.94], [3.93, 14.36, 2.78], [11.47, 2.19, 2.86], [2.33, 0.51, 5.92], [2.96, 8.85, 0.35], [5.29, 13.82, 13.63], [2.23, 0.13, 11.71], [8.32, 7.85, 2.67]], "Te": [[14.48, 2.18, 14.5], [0.63, 2.18, 2.63], [14.09, 11.06, 13.97], [9.28, 14.53, 11.39], [1.31, 4.41, 6.72], [6.57, 4.31, 11.09], [0.76, 6.66, 12.49], [12.43, 4.39, 5.04], [8.21, 5.09, 4.98], [11.02, 10.92, 11.99], [7.89, 7.83, 10.3], [2.75, 10.88, 7.83], [8.4, 10.13, 5.75], [1.54, 12.6, 0.59], [5.6, 6.33, 2.02], [13.56, 13.29, 3.15], [9.48, 13.34, 4.11], [12.67, 3.48, 11.87]]}}, "density": {"method": "The volume that VASP's r²SCAN+rVV10 gave after the learned potential's quench.", "known_error": "It was about 4% under the measured density in 32 chalcogenide glasses and films.", "g_per_cm3": 4.61}, "thermal_conductivity": {"method": "Calculated by the harmonic theory of Allen and Feldman, in r²SCAN+rVV10 without spin, by our plane-wave PAW DFT code. That relaxed the cell's atoms again at its volume, to 0.003 eV/Å, and found its force constants by perturbation theory, at 300 eV and Γ. They were interpolated to 4×4×4 wavevectors, with the long-ranged forces of the Born charges. A mode's diffusivity sums its couplings to the others by the heat flux, and we gave that sum's delta function a Gaussian's standard deviation of 0.38 meV, which is four spacings of the lower half of the modes. The modes have Bose–Einstein statistics, and the structure is frozen at every temperature. Anharmonicity, the long free paths of sound waves, any electrons' heat and a film's interfaces are left out.", "known_error": "It usually reads low, and it failed its check on changes. For about 35 chalcogenide glasses and films at room temperature, it gave a median of about 0.75 of the measured value, and 0.6 to 1.15 for eight in ten. Most bulk selenides read about 0.7, as did Ge₂Sb₂Te₅, the best-measured film, while one laboratory's films and two Te-rich glasses mostly read high. It followed the changes among bulk Ge–Ga–Se glasses, but among like tellurides it did worse than assuming none. Other temperatures are unchecked, and many such glasses soften or crystallise below 600 K.", "at_300_k_w_per_m_k": 0.143, "along_x_y_and_z_at_300_k_w_per_m_k": [0.138, 0.136, 0.154], "by_temperature_w_per_m_k": {"100 K": 0.13, "150 K": 0.137, "200 K": 0.14, "250 K": 0.142, "300 K": 0.143, "400 K": 0.144, "500 K": 0.144, "600 K": 0.144}}, "dielectric_response": {"method": "Perturbation theory in r²SCAN+rVV10 by our DFT code, on one shifted k-point, with the ions' part from the harmonic modes at Γ. One soft mode can dominate that part in a cell.", "known_error": "These weren't checked against measurements, and defect levels in a quenched cell's gap can inflate them. In 99 chalcogenide cells the electronic constant was a median 6% above that of a method in VASP, and the static one 9%.", "electronic_dielectric_constant": 9.23, "static_dielectric_constant": 12.6, "mean_born_charges_e": {"As": 0.94, "Ge": 2.35, "Se": -1.43, "Te": -0.68}}, "run_times": ["r²SCAN+rVV10 relaxation, perturbation theory with a field and Allen–Feldman sums in our DFT code (100 atoms): 1,062 s on 16 vCPUs (AMD EPYC)."]}